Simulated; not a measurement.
{"formula": "SrCa5O6", "space_group": "C2/m", "property": "point defect", "of": {"defect": "Ca on Sr's site"}, "method": {"name": "HSE06 supercell at one k-point, with the atoms held where r²SCAN left them after a search in PBEsol, and corrected for its size", "program": "VASP 6.6.1, with our DFT code for the band gap and the permittivities, and pydefect 0.10.1 for the correction", "known_error": "This sort of defect wasn't checked systematically, but donors' levels deeper than 0.1 eV were 0.3 eV from measured ones on average, and anion vacancies' 0.5 eV."}, "notes": ["Charges from +2 to −2 were calculated, in a supercell of 60 atoms whose images lie 9.7 Å apart. There, at one mean-value k-point, away from Γ, VASP relaxed 17 defect structures with PBEsol, and then, with r²SCAN, the best at each charge that the defect held. A relaxation stops, often at its first step in the second functional, once it is predicted to gain under 4 meV more in the first or 8 meV in the second, and that gain is counted. One that runs out of steps may have up to 50 meV left. The size correction (after Kumagai and Oba) uses a static permittivity of 15.3 to 15.6 by axis.", "An electron that might trap itself beside it wasn't sought. Only the nearest neighbours are listed, so longer bonds may be left out.", "The remaining notes are on the crystal's structure and ground state.", "The gap in r²SCAN is typically 20 to 30% too narrow, by our tests."], "caution": "Some of these results are doubtful; see the notes after them.", "structure": {"cell": {"a": 5.954, "b": 10.314, "c": 5.949, "beta": 109.48}, "sites": [["Sr", "2a", 0, 0, 0], ["Ca", "2d", 0, 0.5, 0.5], ["Ca", "4g", 0, 0.3334, 0], ["Ca", "4h", 0, 0.1683, 0.5], ["O", "4i", 0.2582, 0, 0.7435], ["O", "8j", 0.2433, 0.3281, 0.7462]], "relaxed_in": "r²SCAN", "starting_structure": "a calculated one from the Alexandria database"}, "values": {"host_band_gap_eV": 5.19, "stable_charges": [0], "further_charges_may_be_stable": true, "transition_levels": []}, "ground_state": {"method": "r²SCAN", "program": "our DFT code", "energy_above_hull_meV_per_atom": 19, "magnetic_order": "none"}, "notes_on_the_results": {"notes": ["VASP then ran HSE06 on two of the defect's structures and on the perfect cell, with the atoms held. Those are the states that were stable in r²SCAN or might become so, and the hybrid hasn't tested any other charge. The valence-band top is the perfect cell's highest level, moved by r²SCAN's step from its k-point to the true top, and the gap of 5.2 eV is HSE06's by our DFT code.", "The study in r²SCAN has these doubts. A hole traps itself beside it by 0.22 eV, and in the perfect crystal by 0.29 eV, so the defect hardly binds it, and the energy and levels at a charge of +1 aren't counted. The hybrid ran only on its structures, so a level beside a charge of +1 isn't settled here either.", "The defect is neutral at every Fermi level, with no level found in the gap. No positive state was found to be stable in the gap (though the crossing (+1/0) lies only 0.26 eV inside the valence band). No negative state was found to be stable in the gap.", "Counting from the valence-band top, the study from r²SCAN's energies, in the same gap, has (+1/0) at 0.22 eV. That study's energy at a charge of +1 isn't plain r²SCAN's, whose self-interaction tends to spread a carrier. The trapped hole's energy is taken from its orbital, as calculated in the same structure without that carrier. Not all of that study's levels are settled.", "At a charge of 0, it has 6 O at 2.42 Å, where Sr had 6 O at 2.50 Å.", "HSE06 often makes so wide a gap too narrow, by a few tenths of an eV or, in the widest, by over 2 eV, so levels may lie further from one edge or both than is given, and one just inside the true gap may be missed."]}, "run_times": {"this_property": ["Our DFT code, r²SCAN single point (12 atoms, 60 k-points): 9 s on 4 vCPUs (AMD EPYC).", "Our DFT code, HSE06 single point with band energies (12 atoms, 36 k-points, bands at 1 k-point): 34 s on 16 vCPUs (AMD EPYC).", "Our DFT code, r²SCAN single point with band energies (12 atoms, 5×5×5 k-mesh, bands at 4 k-points): 13 s on 4 vCPUs (AMD EPYC).", "Our DFT code, r²SCAN DFPT Γ-point phonons, permittivity and Born charges with their ground state (12 atoms, 60 k-points, further k-points of its own for the field's response): 26 s on 16 vCPUs (AMD EPYC).", "pydefect, finite-size charge corrections, 17 runs: 2 to 4 s each on 4 vCPUs (AMD EPYC), summing to 50 s.", "Its runs, timed or not, include those on the perfect crystal, and the semilocal search for the defect's structures."]}}